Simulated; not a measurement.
{"formula": "CrFe2Pt", "space_group": "I4/mmm", "property": "Bader charges", "method": {"name": "r²SCAN, with Bader's analysis of the density", "program": "our DFT code", "known_error": "In our tests on over 100 crystals, our DFT code's and VASP's mean charges of an element differed by 0.01 e in the median, and by about 0.3 e at most, in perchlorates, where our DFT code's match a calculation with all the electrons."}, "notes": ["A Bader charge is not an oxidation state: in a salt it's usually smaller, and in an alloy it also counts how the atoms share the space.", "Our own script averages the atoms' charges, and gives any maximum of the density on a bond between two like atoms of a non-metal or metalloid to those atoms.", "Electrons between the atoms, as in an electride, count as an atom's unless the density has a maximum there.", "The values leave out spin–orbit coupling.", "The remaining notes are on the crystal's structure and ground state.", "r²SCAN puts the magnetic metals Cr, Fe and Co too low in energy beside many of their compounds, so one that has been made can seem unstable, most of all where that element is among its competing phases.", "r²SCAN can give a metal moments that are too large, or that the real one lacks, and can choose the wrong order."], "caution": "The crystal's structure or ground state is in some doubt; see the notes after the results.", "structure": {"cell": {"a": 3.713, "c": 7.711}, "sites": [["Cr", "2a", 0, 0, 0], ["Fe", "4d", 0, 0.5, 0.25], ["Pt", "2b", 0, 0, 0.5]], "relaxed_in": "r²SCAN", "starting_structure": "a calculated one from the Alexandria database"}, "values": {"mean_charges_e": {"Cr": 0.8, "Fe": 0.3, "Pt": -1.4}, "mean_basin_volumes_Å3": {"Cr": 10.5, "Fe": 11.5, "Pt": 19.6}}, "ground_state": {"method": "r²SCAN", "program": "our DFT code", "energy_above_hull_meV_per_atom": 41, "magnetic_order": "ferrimagnetic"}, "notes_on_the_results": {"notes": ["The remaining notes are on the crystal's structure and ground state.", "Another structure of this formula, one from Alexandria in space group P4/mmm, lies 13 meV per atom below the crystal."]}, "run_times": {"this_property": ["Our DFT code, r²SCAN single point with Bader charges (4 atoms, 3,888 k-points, spin-polarised): 95 s on 4 vCPUs (AMD EPYC)."]}}